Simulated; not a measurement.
{"series": "Wet etching by peracetic acid, as an oxidant, with 3 further water molecules: SiF₃ bound to a larger piece of Si or SiGe", "what_changes": "the group that leaves", "about": "These values are gathered from the members' own records, and the series may have further members that aren't given here. A pair of members is compared in the methods that have both. The methods disagree on it if two put it in opposite orders, each by more than any stated margin, and it's otherwise too close to tell if one is within that margin. Signs are counted likewise. A percentage is null where the mean size is within the margin. Agreement between methods doesn't show that they're right.", "quantities": [{"quantity": "the free-energy barrier at 25 °C, in kJ/mol, as the largest rise from the separate reactants, their complex or an intermediate", "methods_and_checks": ["Each cluster is a free molecule, whose name gives the bond that breaks after a dash, or as atoms 1 and 2 of its SMILES, and one step's rate isn't a film's etch rate. The functionals' values are def2-TZVPD single points by PySCF 2.15.1, in SMD water unless another continuum is named, on B3LYP-D4's structures, which a learned potential proposed, and with B3LYP-D4's vibrations. Any CCSD(T) is Psi4 1.11's DLPNO, with MP2's correction to the basis limit and ωB97M-V's solvation. The separate reactants are the cluster alone, and the etchant with its waters, each at 1 mol/L but for water, which is pure. Every method's barrier is along the path whose top is the lowest found by ωB97M-V, though it may start from a minimum beside that path, and every method's highest free energy is on that same path, which needn't be the lowest by the other methods. These calculations missed their check against measurements. ωB97M-V's barriers are 13 kJ/mol (17%) off on average for molecules in water, and order 49 of 53 clearly different pairs rightly, but its differences are about as far off as the measured ones are large. Against films' etch rates it's 27 kJ/mol (30%) off for Si, Ge and their compounds, and 44 (54%) too low for metals' oxides. It orders only 24 of 35 clear pairs of films rightly, and wrongly makes nitride faster than silica in dilute HF, and Ge slower than Si in H₂O₂.", "In our oxidations by peroxides, ωB97M-V is on average 14 kJ/mol (about 12% of the barrier) above CCSD(T) at 100 highest saddles whose O–O is over 1.7 Å, by up to 49, but on average level with it at 292 shorter ones. So a barrier with a long O–O is probably too high, and its choice between two mechanisms with unlike O–O lengths is unreliable.", "The products' complex is the lowest oxidised form that was found, which may lie further steps beyond the last saddle."], "members": [{"member": "SiF₃–SiH₃", "note": "Oxidation in several steps.", "ωB97M-V": 52.5, "PBE0-D3(BJ)": 39.0, "r²SCAN-D4": 27.9, "LC-ωPBE-D3(BJ)": 71.8, "ωB97M-V in C-PCM": 63.3}, {"member": "SiF₃–SiH₂SiH₃", "note": "Oxidation in several steps.", "ωB97M-V": 47.3, "PBE0-D3(BJ)": 34.7, "r²SCAN-D4": 23.5, "LC-ωPBE-D3(BJ)": 63.0, "ωB97M-V in C-PCM": 62.7}, {"member": "SiF₃–SiH(SiH₃)₂", "note": "Oxidation in several steps. Its record lists a doubt.", "ωB97M-V": 48.9, "PBE0-D3(BJ)": 39.3, "r²SCAN-D4": 24.9, "LC-ωPBE-D3(BJ)": 65.3, "ωB97M-V in C-PCM": 62.6}, {"member": "SiF₃–Si(SiH₃)₃", "note": "Oxidation in several steps.", "ωB97M-V": 47.3, "PBE0-D3(BJ)": 37.7, "r²SCAN-D4": 29.3, "LC-ωPBE-D3(BJ)": 66.2, "ωB97M-V in C-PCM": 59.7}, {"member": "SiF₃–Si(SiH₃)₂GeH₃", "note": "Oxidation in several steps.", "ωB97M-V": 42.8, "PBE0-D3(BJ)": 35.2, "r²SCAN-D4": 25.5, "LC-ωPBE-D3(BJ)": 59.0, "ωB97M-V in C-PCM": 53.5}, {"member": "SiF₃–Si(SiH₃)(GeH₃)₂", "note": "Oxidation in several steps.", "ωB97M-V": 41.5, "PBE0-D3(BJ)": 39.4, "r²SCAN-D4": 31.0, "LC-ωPBE-D3(BJ)": 57.4, "ωB97M-V in C-PCM": 50.5}, {"member": "SiF₃–Si(GeH₃)₃", "note": "Oxidation in several steps.", "ωB97M-V": 48.1, "PBE0-D3(BJ)": 41.8, "r²SCAN-D4": 33.2, "LC-ωPBE-D3(BJ)": 63.8, "ωB97M-V in C-PCM": 53.8}, {"member": "SiF₃–Ge(SiH₃)₃", "note": "Oxidation in several steps.", "ωB97M-V": 40.7, "LC-ωPBE-D3(BJ)": 51.9, "ωB97M-V in C-PCM": 63.5}, {"member": "SiF₃–Ge(GeH₃)₃", "note": "Oxidation in several steps.", "ωB97M-V": 53.5, "LC-ωPBE-D3(BJ)": 55.3, "ωB97M-V in C-PCM": 70.8}]}, {"quantity": "the path's highest free energy above the separate reactants at 25 °C, in kJ/mol", "methods_and_checks": ["Each cluster is a free molecule, whose name gives the bond that breaks after a dash, or as atoms 1 and 2 of its SMILES, and one step's rate isn't a film's etch rate. The functionals' values are def2-TZVPD single points by PySCF 2.15.1, in SMD water unless another continuum is named, on B3LYP-D4's structures, which a learned potential proposed, and with B3LYP-D4's vibrations. Any CCSD(T) is Psi4 1.11's DLPNO, with MP2's correction to the basis limit and ωB97M-V's solvation. The separate reactants are the cluster alone, and the etchant with its waters, each at 1 mol/L but for water, which is pure. Every method's barrier is along the path whose top is the lowest found by ωB97M-V, though it may start from a minimum beside that path, and every method's highest free energy is on that same path, which needn't be the lowest by the other methods. These calculations missed their check against measurements. ωB97M-V's barriers are 13 kJ/mol (17%) off on average for molecules in water, and order 49 of 53 clearly different pairs rightly, but its differences are about as far off as the measured ones are large. Against films' etch rates it's 27 kJ/mol (30%) off for Si, Ge and their compounds, and 44 (54%) too low for metals' oxides. It orders only 24 of 35 clear pairs of films rightly, and wrongly makes nitride faster than silica in dilute HF, and Ge slower than Si in H₂O₂.", "In our oxidations by peroxides, ωB97M-V is on average 14 kJ/mol (about 12% of the barrier) above CCSD(T) at 100 highest saddles whose O–O is over 1.7 Å, by up to 49, but on average level with it at 292 shorter ones. So a barrier with a long O–O is probably too high, and its choice between two mechanisms with unlike O–O lengths is unreliable.", "The products' complex is the lowest oxidised form that was found, which may lie further steps beyond the last saddle."], "members": [{"member": "SiF₃–SiH₃", "ωB97M-V": 52.5, "PBE0-D3(BJ)": 39.0, "r²SCAN-D4": 27.9, "LC-ωPBE-D3(BJ)": 71.8, "ωB97M-V in C-PCM": 63.3}, {"member": "SiF₃–SiH₂SiH₃", "ωB97M-V": 47.3, "PBE0-D3(BJ)": 34.7, "r²SCAN-D4": 23.5, "LC-ωPBE-D3(BJ)": 63.0, "ωB97M-V in C-PCM": 62.7}, {"member": "SiF₃–SiH(SiH₃)₂", "ωB97M-V": 48.9, "PBE0-D3(BJ)": 39.3, "r²SCAN-D4": 24.9, "LC-ωPBE-D3(BJ)": 65.3, "ωB97M-V in C-PCM": 62.6}, {"member": "SiF₃–Si(SiH₃)₃", "ωB97M-V": 47.3, "PBE0-D3(BJ)": 37.7, "r²SCAN-D4": 29.3, "LC-ωPBE-D3(BJ)": 66.2, "ωB97M-V in C-PCM": 59.7}, {"member": "SiF₃–Si(SiH₃)₂GeH₃", "ωB97M-V": 42.8, "PBE0-D3(BJ)": 35.2, "r²SCAN-D4": 25.5, "LC-ωPBE-D3(BJ)": 59.0, "ωB97M-V in C-PCM": 53.5}, {"member": "SiF₃–Si(SiH₃)(GeH₃)₂", "ωB97M-V": 41.5, "PBE0-D3(BJ)": 39.4, "r²SCAN-D4": 31.0, "LC-ωPBE-D3(BJ)": 57.4, "ωB97M-V in C-PCM": 50.5}, {"member": "SiF₃–Si(GeH₃)₃", "ωB97M-V": 48.1, "PBE0-D3(BJ)": 41.8, "r²SCAN-D4": 33.2, "LC-ωPBE-D3(BJ)": 63.8, "ωB97M-V in C-PCM": 53.8}, {"member": "SiF₃–Ge(SiH₃)₃", "ωB97M-V": 40.7, "LC-ωPBE-D3(BJ)": 51.9, "ωB97M-V in C-PCM": 63.5}, {"member": "SiF₃–Ge(GeH₃)₃", "ωB97M-V": 53.5, "LC-ωPBE-D3(BJ)": 55.3, "ωB97M-V in C-PCM": 70.8}]}, {"quantity": "the free energy of the whole reaction with the neutral reagent, between separate molecules with no explicit water at 25 °C, in kJ/mol", "methods_and_checks": ["Each cluster is a free molecule, whose name gives the bond that breaks after a dash, or as atoms 1 and 2 of its SMILES, and one step's rate isn't a film's etch rate. The functionals' values are def2-TZVPD single points by PySCF 2.15.1, in SMD water unless another continuum is named, on B3LYP-D4's structures, which a learned potential proposed, and with B3LYP-D4's vibrations. Any CCSD(T) is Psi4 1.11's DLPNO, with MP2's correction to the basis limit and ωB97M-V's solvation. The separate reactants are the cluster alone, and the etchant with its waters, each at 1 mol/L but for water, which is pure.", "Against eight measured equilibria, ωB97M-V's net reactions are 28 kJ/mol (109%) too favourable for the four in which HF replaces a borate's OH, and 6 (47%) off on average for the rest."], "members": [{"member": "SiF₃–SiH₃", "ωB97M-V": -537.2, "PBE0-D3(BJ)": -511.5, "r²SCAN-D4": -520.2, "LC-ωPBE-D3(BJ)": -527.6, "CCSD(T)": -548.6, "ωB97M-V in C-PCM": -538.1}, {"member": "SiF₃–SiH₂SiH₃", "ωB97M-V": -528.0, "PBE0-D3(BJ)": -502.7, "r²SCAN-D4": -510.8, "LC-ωPBE-D3(BJ)": -519.2, "CCSD(T)": -539.1, "ωB97M-V in C-PCM": -528.8}, {"member": "SiF₃–SiH(SiH₃)₂", "ωB97M-V": -513.3, "PBE0-D3(BJ)": -488.4, "r²SCAN-D4": -496.0, "LC-ωPBE-D3(BJ)": -504.8, "CCSD(T)": -524.2, "ωB97M-V in C-PCM": -514.0}, {"member": "SiF₃–Si(SiH₃)₃", "ωB97M-V": -500.3, "PBE0-D3(BJ)": -475.6, "r²SCAN-D4": -482.8, "LC-ωPBE-D3(BJ)": -491.9, "CCSD(T)": -510.7, "ωB97M-V in C-PCM": -501.0}, {"member": "SiF₃–Si(SiH₃)₂GeH₃", "ωB97M-V": -501.1, "PBE0-D3(BJ)": -476.1, "r²SCAN-D4": -483.7, "LC-ωPBE-D3(BJ)": -492.6, "CCSD(T)": -512.0, "ωB97M-V in C-PCM": -502.6}, {"member": "SiF₃–Si(SiH₃)(GeH₃)₂", "ωB97M-V": -503.0, "PBE0-D3(BJ)": -477.7, "r²SCAN-D4": -485.7, "LC-ωPBE-D3(BJ)": -494.3, "CCSD(T)": -514.0, "ωB97M-V in C-PCM": -505.2}, {"member": "SiF₃–Si(GeH₃)₃", "ωB97M-V": -502.7, "PBE0-D3(BJ)": -477.2, "r²SCAN-D4": -485.6, "LC-ωPBE-D3(BJ)": -494.0, "CCSD(T)": -513.9, "ωB97M-V in C-PCM": -505.5}, {"member": "SiF₃–Ge(SiH₃)₃", "ωB97M-V": -445.1, "PBE0-D3(BJ)": -424.2, "r²SCAN-D4": -429.8, "LC-ωPBE-D3(BJ)": -438.6, "CCSD(T)": -451.8, "ωB97M-V in C-PCM": -443.4}, {"member": "SiF₃–Ge(GeH₃)₃", "ωB97M-V": -451.7, "PBE0-D3(BJ)": -430.7, "r²SCAN-D4": -437.4, "LC-ωPBE-D3(BJ)": -445.3, "ωB97M-V in C-PCM": -449.4}], "agreement": {"margin": 4.0, "all methods": {"on_each_member's_sign": {"agree": 9, "disagree": 0}, "on_each_pair's_order": {"agree": 30, "disagree": 0, "too_close_to_tell": 6}}, "PBE0-D3(BJ) against ωB97M-V": {"on_each_member's_sign": {"agree": 9, "disagree": 0}, "on_each_pair's_order": {"agree": 30, "disagree": 0, "too_close_to_tell": 6}, "mean_difference": 24.3, "mean_absolute_difference_as_percent_of_the_mean_size": 4.9, "mean_absolute_difference_in_changes_between_members_as_percent_of_their_mean_size": 5.5}, "r²SCAN-D4 against ωB97M-V": {"on_each_member's_sign": {"agree": 9, "disagree": 0}, "on_each_pair's_order": {"agree": 30, "disagree": 0, "too_close_to_tell": 6}, "mean_difference": 16.7, "mean_absolute_difference_as_percent_of_the_mean_size": 3.4, "mean_absolute_difference_in_changes_between_members_as_percent_of_their_mean_size": 3.2}, "LC-ωPBE-D3(BJ) against ωB97M-V": {"on_each_member's_sign": {"agree": 9, "disagree": 0}, "on_each_pair's_order": {"agree": 30, "disagree": 0, "too_close_to_tell": 6}, "mean_difference": 8.23, "mean_absolute_difference_as_percent_of_the_mean_size": 1.7, "mean_absolute_difference_in_changes_between_members_as_percent_of_their_mean_size": 3.3}, "ωB97M-V in C-PCM against ωB97M-V": {"on_each_member's_sign": {"agree": 9, "disagree": 0}, "on_each_pair's_order": {"agree": 30, "disagree": 0, "too_close_to_tell": 6}, "mean_difference": -0.622, "mean_absolute_difference_as_percent_of_the_mean_size": 0.3, "mean_absolute_difference_in_changes_between_members_as_percent_of_their_mean_size": 5.4}, "CCSD(T) against ωB97M-V": {"on_each_member's_sign": {"agree": 8, "disagree": 0}, "on_each_pair's_order": {"agree": 22, "disagree": 0, "too_close_to_tell": 6}, "mean_difference": -10.5, "mean_absolute_difference_as_percent_of_the_mean_size": 2.1, "mean_absolute_difference_in_changes_between_members_as_percent_of_their_mean_size": 4.6}}}]}